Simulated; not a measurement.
{"formula": "LiGaS2", "space_group": "Pna2_1", "property": "Seebeck coefficient against doping and temperature", "of": {"carriers": "electrons"}, "method": {"name": "Boltzmann equation at a constant relaxation time, on HSE06's bands with spin–orbit coupling, as our own script fitted them to its levels and r²SCAN's", "program": "The DFT code and BoltzTraP2 26.3.1", "known_error": "In our only tests with gaps over 1 eV in r²SCAN, on three oxides and TiCoSb, whose gaps reach 2.2 eV, it fell short of all 14 measured coefficients, typically by a third."}, "notes": ["BoltzTraP2 interpolated the bands from 101 k-points that symmetry leaves distinct, and misses further points near the edges by about 4 meV.", "Each mass is that of one parabolic band with as many electrons and the same conductivity or Seebeck coefficient.", "The values without an axis are for grains of all orientations side by side.", "While one sign of carrier conducts, the coefficient depends on how the relaxation time changes with energy, and not on its length. The second set of values has scattering in proportion to the density of states, which in doped crystals missed measurements by more, nearly always falling short, and sometimes had the wrong sign.", "Doping only moves the Fermi level in the static crystal's bands, which is crude at 10²¹ per cm³. Phonon drag and polarons are left out, and whether the crystal can be so doped or so heated isn't calculated.", "The remaining notes are on the crystal's structure and ground state.", "The gap in r²SCAN is typically 20 to 30% too narrow, by our tests."], "caution": "Some of these results are doubtful; see the notes after them.", "structure": {"cell": {"a": 6.532, "b": 7.87, "c": 6.244}, "sites": [["Li", "4a", 0.0854, 0.1224, 0], ["Ga", "4a", 0.0734, 0.626, 0.0037], ["S", "4a", 0.0663, 0.6163, 0.3699], ["S", "4a", 0.0944, 0.1363, 0.3892]], "relaxed_in": "r²SCAN", "starting_structure": "a measured one from the Crystallography Open Database"}, "values": {"net_doping_per_cm3": [1e+18, 1e+19, 1e+20, 1e+21], "seebeck_coefficient_microvolt_per_K": {"300 K": [-368, -182, -75, -68], "600 K": [-503, -314, -181, -111], "900 K": [-633, -438, -268, -145]}, "seebeck_coefficient_with_scattering_by_density_of_states_microvolt_per_K": {"300 K": [-313, -134, -11, 26], "600 K": [-410, -218, -54, 45], "900 K": [-494, -298, -116, 17]}, "seebeck_coefficient_by_axis_microvolt_per_K": {"a": {"300 K": [-364, -178, -56, -64], "600 K": [-481, -289, -148, -115], "900 K": [-604, -409, -242, -148]}, "b": {"300 K": [-369, -183, -73, -89], "600 K": [-510, -320, -193, -137], "900 K": [-655, -460, -292, -171]}, "c": {"300 K": [-369, -183, -87, -55], "600 K": [-512, -323, -189, -85], "900 K": [-629, -434, -259, -116]}}, "conductivity_over_relaxation_time_1e18_per_ohm_m_s": {"300 K": [0.072, 0.7, 5.7, 32], "600 K": [0.058, 0.57, 4.6, 27], "900 K": [0.039, 0.39, 3.5, 24]}, "conductivity_over_relaxation_time_by_axis_1e18_per_ohm_m_s": {"a": {"300 K": [0.059, 0.57, 4.2, 13], "600 K": [0.044, 0.42, 3.1, 13], "900 K": [0.026, 0.26, 2.1, 12]}, "b": {"300 K": [0.072, 0.71, 5.8, 35], "600 K": [0.06, 0.58, 4.8, 33], "900 K": [0.043, 0.43, 3.9, 30]}, "c": {"300 K": [0.084, 0.83, 7.2, 49], "600 K": [0.071, 0.7, 6.0, 37], "900 K": [0.049, 0.48, 4.4, 28]}}, "fermi_level_above_the_conduction_band_bottom_eV": {"300 K": [-0.04, 0.03, 0.18, 0.33], "600 K": [-0.16, -0.03, 0.12, 0.3], "900 K": [-0.33, -0.15, 0.04, 0.26]}, "conductivity_mass_in_electron_masses": {"300 K": [0.39, 0.4, 0.49, 0.87], "600 K": [0.48, 0.5, 0.61, 1.0], "900 K": [0.71, 0.72, 0.81, 1.2]}, "seebeck_mass_in_electron_masses": {"300 K": [0.37, 0.38, 0.56, 2.3], "600 K": [0.54, 0.57, 0.88, 2.0], "900 K": [0.98, 1.0, 1.2, 1.9]}, "highest_power_factor_over_relaxation_time_1e10_W_per_m_K2_s": {"300 K": 18, "600 K": 34, "900 K": 50}, "doping_at_that_power_factor_per_cm3": {"300 K": 7e+20, "600 K": 8e+20, "900 K": 1e+21}, "seebeck_coefficient_at_that_power_factor_microvolt_per_K": {"300 K": -86, "600 K": -121, "900 K": -145}, "with_a_coefficient_of_at_least_100_microvolt_per_K": {"highest_power_factor_over_relaxation_time_1e10_W_per_m_K2_s": {"300 K": 2.5}, "doping_at_that_power_factor_per_cm3": {"300 K": 2e+19}, "seebeck_coefficient_at_that_power_factor_microvolt_per_K": {"300 K": -127}}, "gap_of_these_bands_eV": 4.23}, "ground_state": {"method": "r²SCAN", "program": "dft", "energy_above_hull_meV_per_atom": 0, "magnetic_order": "none"}, "notes_on_the_results": {"notes": ["The bands are r²SCAN's, corrected by a fit to HSE06's own levels at 38 k-points. Near the edges the fit misses a point that is left out of it by about 3 meV, on average.", "The bands have a gap of 4.23 eV, against a gap of 3.64 eV in r²SCAN with spin–orbit coupling.", "Within 0.3 eV of their bottom, the conduction bands have minima at Γ (one valley), at a point near k = (0.38, 0, 0.37) (2 valleys, 0.25 eV higher), at a point near k = (0.5, 0, 0.2) (2 valleys, 0.27 eV higher), at a point near k = (0, 0, 0.35) (2 valleys, 0.27 eV higher) and further off at other points. Here k is in the reciprocal axes of the conventional cell. Valleys with a barrier of under 15 meV between them count as one.", "The highest power factor is sought among the dopings of 10¹⁷ to 10²¹ per cm³ that give the coefficient the carriers' own sign, and leave the Fermi level within 0.5 eV of the gap. At 900 K it is still rising at one of those limits. At 300 K its coefficient is under 100 μV/K in size, so the carriers' own conduction of heat would leave a poor thermoelectric."]}, "run_times": {"this_property": ["r²SCAN+SOC single point with band energies, 5 runs (16 atoms, 36 k-points): from 17 s (bands at 8 k-points) to 55 s (bands at 98 k-points) on 16 vCPUs (AMD EPYC), summing to 2.3 min.", "Gaussian-process model of a hybrid's correction to the bands, 3 runs: 2 s each on 4 vCPUs (AMD EPYC), summing to 6 s.", "HSE06+SOC single point with band energies, 3 runs (16 atoms, 3×3×3 k-mesh, light settings): from 96 s (bands at 9 k-points) to 2.0 min (bands at 12 k-points) on 32 vCPUs (AMD EPYC), summing to 5.5 min.", "BoltzTraP2, band interpolation and Boltzmann transport (16 atoms, 24 bands, 101 irreducible k-points): 7 s on 4 vCPUs (AMD EPYC).", "BoltzTraP2, band interpolation and search for valleys (16 atoms, 24 bands, 101 irreducible k-points): 3 s on 4 vCPUs (AMD EPYC).", "Together these used 3.6 vCPU-hours."]}}